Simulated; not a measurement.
{"formula": "Na3TlPa2Se6", "space_group": "C2/m", "property": "effective masses", "method": {"name": "r²SCAN+rVV10 without spin–orbit coupling or phonons, as the bare bands' conductivity masses, averaged over each edge's carriers at 300 K", "program": "The DFT code and BoltzTraP2 26.3.1"}, "notes": ["A carrier's mass is the harmonic mean over directions.", "The distance to the next band is the least at one k-point, among the states within 0.1 eV of the edge.", "The masses are averaged over magnetic domains.", "The moments are held in their order, which a real crystal may have lost at 300 K. Another order, even of nearly the same energy, can halve or double a heavy mass.", "Values are capped at 50 mₑ. A heavier mass is only rough, and the interpolation's noise can make it far too light.", "In reality an actinide's 5f bands are much changed by spin–orbit coupling and by correlation, which are left out, so the figures for any edge that is made of them are only a rough guide.", "The remaining notes are on the crystal's structure and ground state.", "Few compounds of Pa have been made, so a missing competing phase is likelier than usual.", "A partly filled 5f shell has several states in r²SCAN, and a calculation can end in one that is up to 0.1 eV per atom above the lowest, with another gap and another ranking of the magnetic orders.", "r²SCAN puts the filled 5f levels of protactinium too high and the empty ones too low, so the real gap may be much wider than r²SCAN's.", "With spin–orbit coupling a gap in r²SCAN+rVV10 is usually too narrow, so it needn't be nearer the real one than the gap without.", "r²SCAN+rVV10 can choose the wrong magnetic order, or give one to a crystal that really has none."], "caution": "Some of these results are doubtful; see the notes after them.", "values": {"electron_mass_mₑ": 6.7, "electron_masses_by_direction_mₑ": {"along b": 4.7, "at 4° from the normal to the ab plane": 5.1, "at 4° from a": 25}, "electron_density_of_states_mass_mₑ": 4.8, "effective_density_of_conduction_states_at_300_K_per_cm3": 2.6e+20, "distance_to_the_next_conduction_band_of_its_spin_eV": 0.05, "hole_mass_mₑ": "over 50", "hole_masses_by_direction_mₑ": {"along b": "over 50", "at 22° from the normal to the ab plane": "over 50", "along [10−1]": "over 50"}, "hole_density_of_states_mass_mₑ": 19, "effective_density_of_valence_states_at_300_K_per_cm3": 2e+21, "distance_to_the_next_valence_band_of_its_spin_eV": 0.05}, "structure": {"cell": {"a": 18.183, "b": 4.248, "c": 8.671, "beta": 99.93}, "sites": [["Na", "2a", 0, 0, 0], ["Na", "4i", 0.3466, 0, 0.6623], ["Tl", "2c", 0, 0, 0.5], ["Pa", "4i", 0.3359, 0, 0.1676], ["Se", "4i", 0.1714, 0, 0.0708], ["Se", "4i", 0.1787, 0, 0.6164], ["Se", "4i", 0.4873, 0, 0.224]], "relaxed_in": "r²SCAN+rVV10", "starting_structure": "a calculated one from the Alexandria database"}, "ground_state": {"method": "r²SCAN+rVV10", "program": "dft", "energy_above_hull_meV_per_atom": 60, "magnetic_order": "antiferromagnetic"}, "notes_on_the_results": {"notes": ["Holes: 110 mₑ along b, 330 at 22° from the normal to the ab plane and 1200 along [10−1], with a harmonic mean of 230. Their density-of-states mass, with all bands and valleys, is 18.7 mₑ. At the edge's own wavevector, the next band of its spin lies 0.08 eV lower. Among the states within 0.1 eV of the edge, that vertical distance falls to about 0.05 eV.", "HSE06 puts a band edge in another valley, so the masses may differ from these.", "The gap of these bands, 0.66 eV, is well under HSE06's, 1.56, so their edges may be other states than the real ones, or have other shapes.", "The magnetic cell is twice as large as the crystal's primitive cell. That folds the bands, so the next band can be the same one, brought from another wavevector.", "The remaining notes are on the crystal's structure and ground state.", "The ground state's moments on protactinium are the spins alone, without the orbital moments that spin–orbit coupling brings. The real moments on protactinium, and their order, may be quite different, or they may vanish.", "The ground state's band edges weren't searched for again with spin–orbit coupling, so its gap with that may be too wide."], "on_the_method": {"known_error": "We have no test on magnets or on bands as narrow as its electrons' and holes', whose masses depend strongly on the functional, and whose real carriers often hop as small polarons."}}, "run_times": {"this_property": ["r²SCAN+rVV10 single point with band energies, 5 runs (24 atoms, 72 k-points, spin-polarised): from 54 s (bands at 14 k-points) to 7.0 min (bands at 320 k-points) on 16 vCPUs, summing to 16 min.", "BoltzTraP2, band interpolation and Boltzmann transport (24 atoms, 20 bands, 290 irreducible k-points): 9 s on 4 vCPUs (AMD EPYC).", "Together these used 4.3 vCPU-hours."]}}